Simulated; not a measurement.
{"material": "NiB on diamond(110)", "family": "contacts to diamond", "design": {"semiconductor": "diamond", "face": "(110)", "contact": "NiB", "termination": null}, "name": "NiB on diamond(110)", "semiconductor": "diamond", "semiconductor_face": "(110)", "contact": "NiB", "contact_structure": "relaxed from COD 9008947", "contact_space_group": "Cmcm", "spin": "none, so any magnetic order is left out", "terminating_element": null, "segregated_element": null, "method": "Periodic cells of alternating semiconductor and contact, each with two interfaces and its own orientation of the contact, which takes the strain. The learned potential PET-MAD chose each cell's endings and arrangement. Our DFT code then relaxed all but the semiconductor's middle in r²SCAN (PAW, 480 eV). A barrier joins r²SCAN's Fermi level to the bulk's HSE06 band edges through the electrostatic potential in that middle, with spin–orbit coupling in the valence edge. It and the interface energy are means of the cell's two interfaces. The interface energy is against the bulk semiconductor and the strained contact, whose strain energy is the learned potential's, at the chemical potentials given, which are in the middle of any range that is left free, and against the pure element for any added atoms. That with no reservoir has each cell at the potentials that favour it least, of those that the two crystals allow. A relaxation has settled once its forces are under 0.12 eV/Å and the next step promises under 0.03 eV, or once they are under 0.35 eV/Å and two steps have gained under 0.03 eV.", "check_against_measurements": {"summary": "This method failed its comparison with measurements on such contacts. Against published hole barriers of 38 contacts on bare or terminated diamond, it was 0.62 eV off (root mean square), and 0.31 eV too high on average. The difference between two contacts or terminations was 0.66 eV off, which ties with the 0.67 eV of predicting none. Compounds and interface energies are unchecked. That comparison came before terminated faces were made to keep their order, and a rerun of most of those cases was no better. The calculated gap is 5.30 eV, against a measured 5.47 (as quoted by Baumann and Nemanich, Journal of Applied Physics 83, 2072, 1998). So these values are this method's, and aren't known to be a real contact's.", "properties": {}}, "notes": ["every interface is clean and at 0 K; the search lets the outer 3 to 4 Å of each crystal mix, which for a reactive metal can take up most or all of the contact, as that may be only 11 Å thick", "the search is short and can miss the lowest arrangement, and the barriers have no image lowering or band bending", "the k-mesh is shifted to leave out the zone's centre, so states at a band's very edge aren't sampled; a negative barrier means that the Fermi level lies in the band, and its size is rough", "VASP supplied the band edges' small steps from the k-mesh to the true extrema, and the spin–orbit shift"], "electron_barrier_eV": 4.44, "hole_barrier_eV": 0.85, "hse06_band_gap_eV": 5.3, "interface_energy_J_per_m2": 3.72, "interface_energy_with_no_reservoir_J_per_m2": 3.74, "values_are": "means over the cells", "cells_without_a_result": 0, "barrier_standard_error_eV": 0.1, "barrier_standard_error_is": "from the 0.14 eV by which such a contact's cells usually scatter", "chemical_potentials_against_the_elements_eV": {"C": 0.0, "Ni": -0.25, "B": -0.25}, "cells": [{"contact_face": "(001)", "contact_strains_percent": [3.6, -2.5], "area_angstrom2": 53.8, "formula": "C190B49Ni50", "electron_barrier_eV": 4.49, "hole_barrier_eV": 0.8, "interface_energy_J_per_m2": 3.79, "rough_electron_barriers_at_the_semiconductors_upper_and_lower_faces_from_the_field_in_its_middle_eV": [4.35, 4.64], "k_mesh": [4, 4, 1], "largest_force_eV_per_angstrom": 0.258, "relaxation_settled": true, "thickest_mixed_layer_angstrom": 0.1, "contact_atoms": 99, "contact_atoms_over_3.6_angstrom_from_the_semiconductors": 60, "structure_from_the_learned_potential": {"lattice_angstrom": [[0.0, 7.121, 0.0], [-7.553, -3.561, 0.0], [-3.432, -2.862, 35.303]], "species": ["Ni", "B", "Ni", "B", "Ni", "Ni", "Ni", "B", "B", "B", "Ni", "Ni", "Ni", "Ni", "Ni", "B", "B", "B", "B", "B", "Ni", "Ni", "Ni", "Ni", "Ni", "B", "B", "B", "C", "B", "C", "C", "C", "C", "C", "C", "C", "C", "C", "C", "C", "C", "C", "C", "C", "C", "C", "C", "C", "C", "C", "C", "C", "C", "C", "C", "C", "C", "C", "C", "C", "C", "C", "C", "C", "C", "C", "C", "C", "C", "C", "C", "C", "C", "C", "C", "C", "C", "C", "C", "C", "C", "C", "C", "C", "C", "C", "C", "C", "C", "C", "C", "C", "C", "C", "C", "C", "C", "C", "C", "C", "C", "C", "C", "C", "C", "C", "C", "C", "C", "C", "C", "C", "C", "C", "C", "C", "C", "C", "C", "C", "C", "C", "C", "C", "C", "C", "C", "C", "C", "C", "C", "C", "C", "C", "C", "C", "C", "C", "C", "C", "C", "C", "C", "C", "C", "C", "C", "C", "C", "C", "C", "C", "C", "C", "C", "C", "C", "C", "C", "C", "C", "C", "C", "C", "C", "C", "C", "C", "C", "C", "C", "C", "C", "C", "C", "C", "C", "C", "C", "C", "C", "C", "C", "C", "C", "C", "C", "C", "C", "C", "C", "C", "C", "C", "C", "C", "C", "C", "C", "C", "C", "C", "C", "C", "C", "C", "C", "C", "C", "C", "C", "B", "C", "C", "C", "C", "C", "C", "C", "B", "B", "B", "B", "Ni", "Ni", "Ni", "Ni", "Ni", "B", "B", "B", "Ni", "Ni", "Ni", "B", "B", "Ni", "Ni", "B", "B", "Ni", "Ni", "B", "B", "B", "Ni", "Ni", "Ni", "B", "B", "B", "B", "B", "Ni", "Ni", "Ni", "Ni", "Ni", "B", "B", "B", "B", "B", "Ni", "Ni", "Ni", "Ni", "Ni", "B", "B", "B", "B", "B", "Ni", "Ni", "Ni", "Ni", "Ni", "B", "B", "B", "B", "B", "Ni", "Ni", "Ni", "Ni", "Ni"], "cartesian_positions_angstrom": [[-3.604, 3.671, -14.009], [-2.058, 5.229, -13.984], [-2.079, 0.145, -13.998], [-0.636, 1.668, -13.97], [-6.642, 3.658, -13.957], [-0.621, 3.704, -13.965], [-5.136, 0.129, -13.916], [-3.619, 1.65, -13.924], [-6.621, 1.613, -13.81], [-5.158, -1.956, -13.779], [-3.534, -1.41, -12.719], [-6.772, -1.402, -12.636], [-0.57, 5.744, -12.572], [-2.137, 2.202, -12.577], [-5.092, 2.203, -12.487], [-0.659, 0.686, -12.487], [-2.085, 4.293, -12.486], [-3.555, 0.66, -12.428], [-6.736, 0.654, -12.208], [-5.167, 4.385, -12.137], [-5.086, -0.175, -11.361], [-2.053, 0.132, -11.132], [-3.364, 4.051, -10.945], [-0.967, 3.884, -10.928], [-7.083, -3.083, -10.866], [-3.713, 1.059, -10.777], [-5.221, 3.45, -10.733], [-6.637, 0.535, -10.405], [-5.017, -0.987, -9.499], [-1.263, 1.919, -9.5], [-7.443, -0.78, -9.475], [-2.606, 2.764, -9.479], [-2.474, -0.945, -9.471], [-3.73, 5.338, -9.451], [-3.807, 1.827, -9.448], [-1.218, 5.37, -9.44], [-6.302, -1.78, -9.418], [-5.107, 2.61, -9.415], [-7.535, 2.66, -9.418], [-6.352, 1.73, -9.372], [-5.03, -0.008, -8.21], [-2.508, 0.001, -8.213], [-1.258, 0.884, -8.201], [-3.77, 0.886, -8.206], [-2.524, 3.583, -8.19], [-3.787, 4.446, -8.172], [-5.059, 3.549, -8.178], [-0.009, 0.007, -8.178], [-1.25, 4.448, -8.181], [-6.307, -2.676, -8.168], [-7.542, 0.009, -8.136], [-6.292, 0.885, -8.112], [-1.26, 1.785, -6.928], [-3.771, 1.78, -6.931], [-5.034, -0.893, -6.932], [-2.517, 2.673, -6.932], [-3.777, -1.77, -6.919], [-2.515, -0.884, -6.924], [-1.259, 5.347, -6.921], [-6.3, -1.776, -6.91], [-5.034, 2.672, -6.909], [-0.005, 2.673, -6.905], [-7.556, 2.67, -6.912], [-6.289, 1.784, -6.883], [-1.258, 0.88, -5.671], [-2.52, 0.002, -5.664], [-3.776, 0.889, -5.673], [-3.777, 4.45, -5.668], [-6.292, -2.682, -5.668], [-5.031, -0.0, -5.668], [-5.03, 3.56, -5.652], [-1.264, 4.44, -5.67], [-2.524, 3.555, -5.665], [0.001, 3.562, -5.648], [-7.55, -3.568, -5.657], [-6.289, 0.885, -5.645], [-2.513, -0.896, -4.406], [-5.036, 2.667, -4.402], [-1.263, 1.772, -4.411], [-5.036, -0.895, -4.411], [-3.774, -1.782, -4.409], [-0.004, 2.664, -4.401], [-6.295, -1.789, -4.415], [-3.779, 1.775, -4.41], [-2.519, 2.666, -4.404], [-1.259, 5.329, -4.414], [-6.293, 1.776, -4.399], [-7.556, 2.663, -4.397], [0.0, 0.0, -3.147], [-1.259, 4.451, -3.147], [0.0, 3.561, -3.147], [-1.259, 0.89, -3.147], [-5.036, 3.561, -3.147], [-6.294, 0.89, -3.147], [-5.036, 0.0, -3.147], [-6.294, -2.67, -3.147], [-2.518, 3.561, -3.147], [-3.777, 0.89, -3.147], [-2.518, 0.0, -3.147], [-3.777, 4.451, -3.147], [-6.294, -1.78, -1.888], [0.0, 6.231, -1.888], [-6.294, 1.78, -1.888], [0.0, 2.67, -1.888], [-3.777, -1.78, -1.888], [-5.036, 2.67, -1.888], [-3.777, 1.78, -1.888], [-5.036, -0.89, -1.888], [-1.259, 5.341, -1.888], [-2.518, 2.67, -1.888], [-1.259, 1.78, -1.888], [-2.518, -0.89, -1.888], [-5.036, 0.0, -0.629], [-6.294, -2.67, -0.629], [-5.036, 3.561, -0.629], [-6.294, 0.89, -0.629], [-2.518, 0.0, -0.629], [-3.777, 4.451, -0.629], [-2.518, 3.561, -0.629], [-3.777, 0.89, -0.629], [0.0, 0.0, -0.629], [-1.259, 4.451, -0.629], [0.0, 3.561, -0.629], [-1.259, 0.89, -0.629], [-3.777, 1.78, 0.629], [-5.036, -0.89, 0.629], [-3.777, -1.78, 0.629], [-5.036, 2.67, 0.629], [-1.259, 1.78, 0.629], [-2.518, -0.89, 0.629], [-1.259, 5.341, 0.629], [-2.518, 2.67, 0.629], [-6.294, -1.78, 0.629], [-7.553, 2.67, 0.629], [-6.294, 1.78, 0.629], [-7.553, -0.89, 0.629], [-2.518, 3.561, 1.888], [-3.777, 0.89, 1.888], [-2.518, 0.0, 1.888], [-3.777, 4.451, 1.888], [0.0, 3.561, 1.888], [-1.259, 0.89, 1.888], [0.0, 0.0, 1.888], [-1.259, 4.451, 1.888], [-5.036, 0.0, 1.888], [-6.294, -2.67, 1.888], [-5.036, 3.561, 1.888], [-6.294, 0.89, 1.888], [-1.259, 5.341, 3.147], [-2.518, 2.67, 3.147], [-1.259, 1.78, 3.147], [-2.518, -0.89, 3.147], [-6.294, 1.78, 3.147], [-7.553, -0.89, 3.147], [-6.294, -1.78, 3.147], [-7.553, 2.67, 3.147], [-3.777, 1.78, 3.147], [-5.036, -0.89, 3.147], [-3.777, -1.78, 3.147], [-5.036, 2.67, 3.147], [-5.036, -0.001, 4.405], [-6.297, -2.667, 4.407], [0.003, 3.568, 4.401], [-5.036, 3.561, 4.403], [-2.524, 3.559, 4.406], [-6.29, 0.896, 4.408], [-0.003, 0.0, 4.404], [-2.515, -0.004, 4.411], [-1.262, 0.894, 4.406], [-3.778, 4.454, 4.411], [-3.773, 0.888, 4.407], [-1.265, 4.45, 4.408], [-6.295, 1.792, 5.658], [-2.521, 2.673, 5.658], [-7.56, -0.878, 5.659], [-1.262, 1.786, 5.66], [-5.031, 2.673, 5.658], [-3.776, 1.784, 5.658], [-6.305, -1.772, 5.66], [-5.043, -0.891, 5.666], [-0.003, 6.235, 5.665], [-3.78, -1.768, 5.667], [-2.515, -0.895, 5.675], [-1.258, 5.345, 5.666], [-7.551, 0.015, 6.907], [-5.035, 3.571, 6.904], [-1.264, 0.886, 6.914], [-2.522, 3.561, 6.916], [-6.295, 0.898, 6.914], [-6.291, -2.664, 6.918], [-3.786, 0.889, 6.916], [-5.038, -0.002, 6.919], [-0.004, 0.006, 6.918], [-3.771, 4.461, 6.927], [-1.267, 4.455, 6.926], [-2.527, 0.001, 6.936], [-1.261, 1.792, 8.155], [-7.553, -0.893, 8.156], [-3.784, 1.797, 8.155], [-2.521, 2.651, 8.166], [-5.044, 2.67, 8.16], [-6.292, -1.778, 8.177], [-6.305, 1.778, 8.178], [-5.025, -0.908, 8.203], [-0.01, 6.221, 8.202], [-3.771, -1.765, 8.201], [-1.259, 5.351, 8.201], [-2.514, -0.882, 8.24], [-5.037, 3.566, 9.362], [-7.55, 0.001, 9.361], [-0.022, 0.035, 9.397], [-5.016, 0.031, 9.397], [-2.517, 3.605, 9.41], [-3.796, 0.922, 9.42], [-1.244, 0.922, 9.422], [-6.317, -2.731, 9.441], [-6.272, 0.826, 9.443], [-2.52, 0.13, 9.482], [-1.188, 4.43, 9.518], [-3.846, 4.432, 9.518], [-6.538, -1.986, 10.805], [-6.05, 1.574, 10.806], [-1.111, 5.22, 10.869], [-3.923, 5.219, 10.869], [-0.91, 2.447, 10.872], [-4.126, 2.442, 10.872], [-7.257, 3.042, 11.327], [-5.334, -0.52, 11.329], [-2.52, -0.581, 11.328], [-2.518, 2.22, 12.339], [-7.031, -1.341, 12.363], [-5.559, 2.221, 12.364], [-2.518, 4.284, 12.508], [-7.17, 0.775, 12.522], [-5.418, 4.334, 12.524], [-1.08, 5.865, 12.54], [-3.957, -1.257, 12.54], [-3.973, 0.868, 12.777], [-1.062, 0.868, 12.778], [-7.021, -2.2, 13.946], [-5.57, 1.36, 13.945], [-7.029, 2.863, 13.967], [-5.563, -0.698, 13.966], [-2.519, 1.394, 14.02], [-1.026, 4.891, 14.012], [-4.011, 4.89, 14.011], [-1.025, 2.895, 14.042], [-4.014, 2.894, 14.041], [-2.52, -0.721, 14.056], [-5.557, 2.334, 15.444], [-4.041, -1.223, 15.473], [-0.998, 5.895, 15.48], [-7.036, -1.227, 15.446], [-2.518, 2.35, 15.493], [-5.54, 4.375, 15.455], [-4.046, 0.818, 15.47], [-0.993, 0.817, 15.472], [-7.053, 0.815, 15.457], [-2.518, 4.374, 15.514], [-5.544, 1.362, 16.929], [-4.033, 4.922, 16.949], [-1.002, 4.928, 16.967], [-7.052, -2.197, 16.932], [-2.513, 1.362, 16.954], [-5.545, -0.674, 16.938], [-4.034, 2.883, 16.951], [-1.002, 2.884, 16.957], [-7.051, 2.885, 16.943], [-2.515, -0.67, 16.954], [-5.544, 2.344, 18.403], [-4.02, -1.215, 18.413], [-1.009, 5.898, 18.454], [-7.061, -1.223, 18.412], [-2.507, 2.333, 18.44], [-5.543, 4.377, 18.408], [-4.021, 0.818, 18.416], [-1.009, 0.815, 18.441], [-7.057, 0.819, 18.424], [-2.509, 4.377, 18.434], [-5.533, 1.358, 19.864], [-4.021, 4.916, 19.875], [-1.015, 4.936, 19.952], [-7.063, -2.196, 19.892], [-2.502, 1.372, 19.94], [-5.543, -0.675, 19.851], [-4.011, 2.88, 19.872], [-1.01, 2.88, 19.93], [-7.052, 2.887, 19.896], [-2.52, -0.676, 19.919]]}, "structure_relaxed_in_r2scan": {"lattice_angstrom": [[0.0, 7.121, 0.0], [-7.553, -3.561, 0.0], [-3.442, -2.827, 35.276]], "species": ["Ni", "B", "Ni", "B", "Ni", "Ni", "Ni", "B", "B", "B", "Ni", "Ni", "Ni", "Ni", "Ni", "B", "B", "B", "B", "B", "Ni", "Ni", "Ni", "Ni", "Ni", "B", "B", "B", "C", "B", "C", "C", "C", "C", "C", "C", "C", "C", "C", "C", "C", "C", "C", "C", "C", "C", "C", "C", "C", "C", "C", "C", "C", "C", "C", "C", "C", "C", "C", "C", "C", "C", "C", "C", "C", "C", "C", "C", "C", "C", "C", "C", "C", "C", "C", "C", "C", "C", "C", "C", "C", "C", "C", "C", "C", "C", "C", "C", "C", "C", "C", "C", "C", "C", "C", "C", "C", "C", "C", "C", "C", "C", "C", "C", "C", "C", "C", "C", "C", "C", "C", "C", "C", "C", "C", "C", "C", "C", "C", "C", "C", "C", "C", "C", "C", "C", "C", "C", "C", "C", "C", "C", "C", "C", "C", "C", "C", "C", "C", "C", "C", "C", "C", "C", "C", "C", "C", "C", "C", "C", "C", "C", "C", "C", "C", "C", "C", "C", "C", "C", "C", "C", "C", "C", "C", "C", "C", "C", "C", "C", "C", "C", "C", "C", "C", "C", "C", "C", "C", "C", "C", "C", "C", "C", "C", "C", "C", "C", "C", "C", "C", "C", "C", "C", "C", "C", "C", "C", "C", "C", "C", "C", "C", "C", "C", "C", "C", "C", "C", "C", "C", "C", "B", "C", "C", "C", "C", "C", "C", "C", "B", "B", "B", "B", "Ni", "Ni", "Ni", "Ni", "Ni", "B", "B", "B", "Ni", "Ni", "Ni", "B", "B", "Ni", "Ni", "B", "B", "Ni", "Ni", "B", "B", "B", "Ni", "Ni", "Ni", "B", "B", "B", "B", "B", "Ni", "Ni", "Ni", "Ni", "Ni", "B", "B", "B", "B", "B", "Ni", "Ni", "Ni", "Ni", "Ni", "B", "B", "B", "B", "B", "Ni", "Ni", "Ni", "Ni", "Ni", "B", "B", "B", "B", "B", "Ni", "Ni", "Ni", "Ni", "Ni"], "cartesian_positions_angstrom": [[-3.584, 3.644, -14.004], [-2.033, 5.196, -13.984], [-2.063, 0.119, -13.997], [-0.62, 1.633, -13.987], [-6.607, 3.636, -13.962], [-0.598, 3.676, -13.993], [-5.111, 0.111, -13.915], [-3.596, 1.622, -13.896], [-6.59, 1.589, -13.824], [-5.13, -1.975, -13.788], [-3.501, -1.423, -12.739], [-6.768, -1.407, -12.683], [-0.539, 5.717, -12.593], [-2.095, 2.173, -12.582], [-5.056, 2.164, -12.494], [-0.618, 0.659, -12.507], [-2.056, 4.258, -12.495], [-3.514, 0.6, -12.388], [-6.739, 0.619, -12.251], [-5.136, 4.392, -12.141], [-5.095, -0.251, -11.394], [-1.953, 0.064, -11.129], [-3.323, 4.053, -10.948], [-0.937, 3.835, -10.938], [-7.046, -3.038, -10.867], [-3.654, 0.891, -10.701], [-5.186, 3.477, -10.747], [-6.609, 0.592, -10.473], [-5.01, -0.974, -9.495], [-1.256, 1.906, -9.475], [-7.454, -0.794, -9.475], [-2.586, 2.735, -9.469], [-2.491, -0.933, -9.451], [-3.738, 5.338, -9.442], [-3.793, 1.802, -9.456], [-1.233, 5.371, -9.432], [-6.291, -1.763, -9.422], [-5.086, 2.615, -9.447], [-7.539, 2.66, -9.414], [-6.338, 1.74, -9.405], [-5.028, -0.007, -8.208], [-2.504, 0.003, -8.203], [-1.252, 0.88, -8.203], [-3.765, 0.882, -8.201], [-2.529, 3.577, -8.193], [-3.785, 4.443, -8.187], [-5.052, 3.55, -8.193], [-0.002, 0.009, -8.182], [-1.254, 4.435, -8.186], [-6.304, -2.673, -8.187], [-7.543, 0.008, -8.15], [-6.296, 0.886, -8.135], [-1.26, 1.783, -6.934], [-3.777, 1.774, -6.935], [-5.032, -0.898, -6.934], [-2.52, 2.666, -6.93], [-3.777, -1.78, -6.931], [-2.518, -0.887, -6.93], [-1.259, 5.349, -6.928], [-6.292, -1.783, -6.923], [-5.033, 2.673, -6.924], [0.002, 2.665, -6.914], [-7.552, 2.669, -6.92], [-6.286, 1.784, -6.904], [-1.257, 0.892, -5.668], [-2.516, 0.003, -5.666], [-3.775, 0.892, -5.669], [-3.778, 4.456, -5.666], [-6.293, -2.67, -5.663], [-5.034, 0.002, -5.674], [-5.032, 3.562, -5.666], [-1.259, 4.451, -5.669], [-2.519, 3.564, -5.671], [0.0, 3.562, -5.657], [-7.552, -3.56, -5.666], [-6.292, 0.894, -5.655], [-2.517, -0.889, -4.407], [-5.034, 2.672, -4.406], [-1.26, 1.783, -4.407], [-5.035, -0.887, -4.411], [-3.776, -1.777, -4.405], [0.002, 2.669, -4.404], [-6.291, -1.78, -4.405], [-3.775, 1.78, -4.407], [-2.519, 2.673, -4.41], [-1.261, 5.341, -4.408], [-6.296, 1.782, -4.401], [-7.556, 2.672, -4.405], [0.0, 0.0, -3.147], [-1.259, 4.451, -3.147], [0.0, 3.561, -3.147], [-1.259, 0.89, -3.147], [-5.036, 3.561, -3.147], [-6.294, 0.89, -3.147], [-5.036, 0.0, -3.147], [-6.294, -2.67, -3.147], [-2.518, 3.561, -3.147], [-3.777, 0.89, -3.147], [-2.518, 0.0, -3.147], [-3.777, 4.451, -3.147], [-6.294, -1.78, -1.888], [0.0, 6.231, -1.888], [-6.294, 1.78, -1.888], [0.0, 2.67, -1.888], [-3.777, -1.78, -1.888], [-5.036, 2.67, -1.888], [-3.777, 1.78, -1.888], [-5.036, -0.89, -1.888], [-1.259, 5.341, -1.888], [-2.518, 2.67, -1.888], [-1.259, 1.78, -1.888], [-2.518, -0.89, -1.888], [-5.036, 0.0, -0.629], [-6.294, -2.67, -0.629], [-5.036, 3.561, -0.629], [-6.294, 0.89, -0.629], [-2.518, 0.0, -0.629], [-3.777, 4.451, -0.629], [-2.518, 3.561, -0.629], [-3.777, 0.89, -0.629], [0.0, 0.0, -0.629], [-1.259, 4.451, -0.629], [0.0, 3.561, -0.629], [-1.259, 0.89, -0.629], [-3.777, 1.78, 0.629], [-5.036, -0.89, 0.629], [-3.777, -1.78, 0.629], [-5.036, 2.67, 0.629], [-1.259, 1.78, 0.629], [-2.518, -0.89, 0.629], [-1.259, 5.341, 0.629], [-2.518, 2.67, 0.629], [-6.294, -1.78, 0.629], [-7.553, 2.67, 0.629], [-6.294, 1.78, 0.629], [-7.553, -0.89, 0.629], [-2.518, 3.561, 1.888], [-3.777, 0.89, 1.888], [-2.518, 0.0, 1.888], [-3.777, 4.451, 1.888], [0.0, 3.561, 1.888], [-1.259, 0.89, 1.888], [0.0, 0.0, 1.888], [-1.259, 4.451, 1.888], [-5.036, 0.0, 1.888], [-6.294, -2.67, 1.888], [-5.036, 3.561, 1.888], [-6.294, 0.89, 1.888], [-1.259, 5.341, 3.147], [-2.518, 2.67, 3.147], [-1.259, 1.78, 3.147], [-2.518, -0.89, 3.147], [-6.294, 1.78, 3.147], [-7.553, -0.89, 3.147], [-6.294, -1.78, 3.147], [-7.553, 2.67, 3.147], [-3.777, 1.78, 3.147], [-5.036, -0.89, 3.147], [-3.777, -1.78, 3.147], [-5.036, 2.67, 3.147], [-5.036, 0.003, 4.405], [-6.297, -2.671, 4.406], [-0.001, 3.56, 4.404], [-5.035, 3.563, 4.403], [-2.518, 3.564, 4.402], [-6.296, 0.891, 4.408], [-0.004, -0.0, 4.407], [-2.515, 0.002, 4.407], [-1.259, 0.895, 4.41], [-3.777, 4.453, 4.411], [-3.775, 0.89, 4.405], [-1.258, 4.453, 4.41], [-6.288, 1.784, 5.664], [-2.522, 2.678, 5.661], [-7.556, -0.886, 5.664], [-1.263, 1.786, 5.664], [-5.031, 2.678, 5.663], [-3.777, 1.78, 5.661], [-6.299, -1.779, 5.663], [-5.042, -0.889, 5.668], [0.003, 6.227, 5.669], [-3.78, -1.775, 5.672], [-2.521, -0.888, 5.675], [-1.261, 5.346, 5.672], [-7.552, 0.007, 6.918], [-5.039, 3.571, 6.916], [-1.255, 0.885, 6.921], [-2.516, 3.564, 6.921], [-6.298, 0.894, 6.928], [-6.298, -2.67, 6.928], [-3.784, 0.881, 6.921], [-5.041, -0.0, 6.923], [-0.003, -0.003, 6.923], [-3.77, 4.453, 6.937], [-1.264, 4.457, 6.939], [-2.518, 0.004, 6.936], [-1.258, 1.795, 8.159], [-7.551, -0.898, 8.172], [-3.787, 1.795, 8.157], [-2.522, 2.643, 8.159], [-5.04, 2.671, 8.173], [-6.286, -1.777, 8.179], [-6.3, 1.787, 8.18], [-5.023, -0.908, 8.209], [-0.011, 6.214, 8.212], [-3.771, -1.77, 8.205], [-1.264, 5.355, 8.208], [-2.52, -0.878, 8.241], [-5.04, 3.566, 9.38], [-7.548, 0.003, 9.374], [-0.023, 0.037, 9.396], [-5.016, 0.038, 9.39], [-2.514, 3.596, 9.4], [-3.798, 0.927, 9.417], [-1.244, 0.927, 9.419], [-6.32, -2.728, 9.451], [-6.271, 0.832, 9.45], [-2.521, 0.12, 9.473], [-1.193, 4.442, 9.525], [-3.836, 4.44, 9.526], [-6.596, -2.006, 10.829], [-5.996, 1.562, 10.823], [-1.122, 5.271, 10.855], [-3.896, 5.279, 10.849], [-0.89, 2.485, 10.869], [-4.144, 2.482, 10.869], [-7.223, 3.059, 11.319], [-5.36, -0.499, 11.311], [-2.508, -0.516, 11.344], [-2.513, 2.26, 12.306], [-7.024, -1.271, 12.363], [-5.567, 2.291, 12.366], [-2.518, 4.324, 12.494], [-7.155, 0.821, 12.499], [-5.431, 4.382, 12.507], [-1.06, 5.909, 12.52], [-3.972, -1.214, 12.512], [-3.997, 0.89, 12.752], [-1.029, 0.891, 12.758], [-7.01, -2.169, 13.935], [-5.565, 1.385, 13.932], [-7.02, 2.894, 13.958], [-5.556, -0.669, 13.94], [-2.515, 1.422, 13.968], [-1.02, 4.926, 13.986], [-4.007, 4.924, 13.982], [-1.022, 2.923, 13.999], [-4.01, 2.924, 14.001], [-2.516, -0.692, 14.01], [-5.547, 2.349, 15.434], [-4.025, -1.212, 15.449], [-0.998, 5.911, 15.459], [-7.033, -1.211, 15.432], [-2.513, 2.367, 15.46], [-5.532, 4.385, 15.439], [-4.035, 0.833, 15.438], [-0.992, 0.833, 15.44], [-7.051, 0.823, 15.425], [-2.51, 4.382, 15.467], [-5.539, 1.383, 16.905], [-4.027, 4.95, 16.922], [-1.0, 4.953, 16.94], [-7.044, -2.176, 16.907], [-2.509, 1.39, 16.922], [-5.539, -0.65, 16.912], [-4.02, 2.912, 16.925], [-0.996, 2.911, 16.932], [-7.04, 2.909, 16.921], [-2.508, -0.643, 16.922], [-5.533, 2.35, 18.374], [-4.011, -1.209, 18.382], [-0.997, 5.906, 18.424], [-7.049, -1.222, 18.387], [-2.501, 2.342, 18.403], [-5.535, 4.382, 18.378], [-4.016, 0.823, 18.38], [-0.999, 0.825, 18.403], [-7.051, 0.818, 18.394], [-2.496, 4.379, 18.401], [-5.531, 1.376, 19.831], [-4.004, 4.936, 19.834], [-0.999, 4.941, 19.914], [-7.055, -2.18, 19.876], [-2.494, 1.393, 19.898], [-5.542, -0.658, 19.832], [-4.001, 2.904, 19.847], [-0.994, 2.893, 19.908], [-7.052, 2.904, 19.875], [-2.495, -0.647, 19.885]]}}, {"contact_face": "(010)", "contact_strains_percent": [5.9, -2.1], "area_angstrom2": 44.8, "formula": "C120B40Ni40", "electron_barrier_eV": 4.39, "hole_barrier_eV": 0.9, "interface_energy_J_per_m2": 3.66, "k_mesh": [6, 4, 1], "largest_force_eV_per_angstrom": 0.282, "relaxation_settled": true, "thickest_mixed_layer_angstrom": 0.0, "contact_atoms": 80, "contact_atoms_over_3.6_angstrom_from_the_semiconductors": 50, "structure_from_the_learned_potential": {"lattice_angstrom": [[2.518, 3.561, 0.0], [-7.553, 7.121, 0.0], [-4.271, 2.852, 30.03]], "species": ["B", "B", "B", "B", "B", "Ni", "Ni", "Ni", "Ni", "Ni", "Ni", "Ni", "Ni", "Ni", "Ni", "B", "B", "B", "B", "B", "C", "C", "C", "C", "C", "C", "C", "C", "C", "C", "C", "C", "C", "C", "C", "C", "C", "C", "C", "C", "C", "C", "C", "C", "C", "C", "C", "C", "C", "C", "C", "C", "C", "C", "C", "C", "C", "C", "C", "C", "C", "C", "C", "C", "C", "C", "C", "C", "C", "C", "C", "C", "C", "C", "C", "C", "C", "C", "C", "C", "C", "C", "C", "C", "C", "C", "C", "C", "C", "C", "C", "C", "C", "C", "C", "C", "C", "C", "C", "C", "C", "C", "C", "C", "C", "C", "C", "C", "C", "C", "C", "C", "C", "C", "C", "C", "C", "C", "C", "C", "C", "C", "C", "C", "C", "C", "C", "C", "C", "C", "C", "C", "C", "C", "C", "C", "C", "C", "C", "C", "B", "B", "B", "B", "B", "Ni", "Ni", "Ni", "Ni", "Ni", "Ni", "Ni", "Ni", "Ni", "Ni", "B", "B", "B", "B", "B", "B", "B", "B", "B", "B", "Ni", "Ni", "Ni", "Ni", "Ni", "Ni", "Ni", "Ni", "Ni", "Ni", "B", "B", "B", "B", "B", "B", "B", "B", "B", "B", "Ni", "Ni", "Ni", "Ni", "Ni", "Ni", "Ni", "Ni", "Ni", "Ni", "B", "B", "B", "B", "B"], "cartesian_positions_angstrom": [[-2.093, 3.711, -10.936], [-2.545, 6.661, -10.921], [0.988, 4.539, -10.928], [-6.051, 8.787, -10.908], [-5.511, 6.045, -10.889], [-0.239, 2.811, -10.397], [-0.929, 5.372, -10.376], [-3.772, 4.894, -10.347], [-4.859, 10.495, -10.341], [-4.147, 7.974, -10.332], [-6.278, 8.636, -8.865], [-2.501, 6.751, -8.859], [-5.244, 6.391, -8.855], [1.091, 4.658, -8.851], [-2.304, 3.412, -8.853], [-1.017, 4.824, -8.361], [-0.172, 3.198, -8.356], [-3.779, 4.588, -8.278], [-7.422, 7.142, -8.235], [-3.993, 7.873, -8.215], [-3.806, 8.86, -6.943], [-5.044, 9.792, -6.928], [-2.514, 6.216, -6.898], [-1.231, 5.411, -6.909], [-3.77, 5.338, -6.898], [-0.03, 2.628, -6.888], [-5.043, 6.154, -6.886], [-1.282, 1.788, -6.884], [1.236, 1.825, -6.884], [-2.494, 2.682, -6.884], [-6.291, 7.999, -5.688], [-5.051, 7.1, -5.689], [-2.528, 7.127, -5.678], [1.253, 4.421, -5.674], [-2.508, 3.596, -5.673], [-1.25, 4.457, -5.668], [0.004, 0.0, -5.664], [-0.008, 3.567, -5.664], [-3.796, 7.986, -5.661], [-3.779, 4.439, -5.655], [-5.037, 9.791, -4.407], [1.256, 1.782, -4.409], [-1.253, 5.342, -4.411], [-1.266, 1.776, -4.407], [-0.01, 2.669, -4.407], [-2.516, 6.228, -4.402], [-3.784, 8.893, -4.41], [-2.514, 2.676, -4.404], [-3.778, 5.337, -4.409], [-5.043, 6.222, -4.404], [-5.036, 7.121, -3.147], [-3.777, 8.011, -3.147], [-2.518, 3.561, -3.147], [-1.259, 4.451, -3.147], [-2.518, 7.121, -3.147], [-3.777, 4.451, -3.147], [-5.036, 10.682, -3.147], [-6.294, 8.011, -3.147], [0.0, 3.561, -3.147], [1.259, 4.451, -3.147], [-3.777, 8.902, -1.888], [-5.036, 6.231, -1.888], [-1.259, 5.341, -1.888], [-2.518, 2.67, -1.888], [-3.777, 5.341, -1.888], [-2.518, 6.231, -1.888], [1.259, 1.78, -1.888], [-5.036, 9.792, -1.888], [-1.259, 1.78, -1.888], [0.0, 2.67, -1.888], [-5.036, 7.121, -0.629], [-3.777, 8.011, -0.629], [-2.518, 3.561, -0.629], [-1.259, 4.451, -0.629], [-2.518, 7.121, -0.629], [-3.777, 4.451, -0.629], [-7.553, 7.121, -0.629], [-6.294, 8.011, -0.629], [0.0, 3.561, -0.629], [1.259, 4.451, -0.629], [-3.777, 8.902, 0.629], [-5.036, 6.231, 0.629], [-1.259, 5.341, 0.629], [-2.518, 2.67, 0.629], [-3.777, 5.341, 0.629], [-2.518, 6.231, 0.629], [1.259, 1.78, 0.629], [-5.036, 9.792, 0.629], [-1.259, 1.78, 0.629], [0.0, 2.67, 0.629], [-5.036, 7.121, 1.888], [-3.777, 8.011, 1.888], [-2.518, 3.561, 1.888], [-1.259, 4.451, 1.888], [-2.518, 7.121, 1.888], [-3.777, 4.451, 1.888], [-5.036, 10.682, 1.888], [-6.294, 8.011, 1.888], [0.0, 3.561, 1.888], [1.259, 4.451, 1.888], [-3.777, 8.902, 3.147], [-5.036, 6.231, 3.147], [-1.259, 5.341, 3.147], [-2.518, 2.67, 3.147], [-3.777, 5.341, 3.147], [-2.518, 6.231, 3.147], [-6.294, 8.902, 3.147], [-5.036, 9.792, 3.147], [-1.259, 1.78, 3.147], [0.0, 2.67, 3.147], [1.27, 4.456, 4.402], [-2.513, 3.564, 4.401], [-3.776, 8.006, 4.404], [0.002, 0.001, 4.405], [-5.033, 7.118, 4.41], [-6.293, 8.009, 4.405], [-1.252, 4.453, 4.406], [-2.521, 7.114, 4.407], [0.011, 3.57, 4.404], [-3.78, 4.442, 4.405], [-2.502, 2.663, 5.646], [-2.525, 6.207, 5.658], [-3.775, 8.902, 5.658], [1.255, 1.787, 5.66], [0.02, 2.684, 5.66], [-1.234, 1.816, 5.67], [-5.04, 9.766, 5.671], [-1.253, 5.353, 5.68], [-5.034, 6.216, 5.689], [-3.786, 5.329, 5.686], [1.295, 4.464, 6.88], [2.508, 3.572, 6.881], [-6.309, 7.97, 6.884], [-3.777, 4.378, 6.88], [-5.044, 7.164, 6.883], [-1.247, 4.438, 6.896], [-2.504, 3.56, 6.894], [0.037, 3.635, 6.904], [-3.776, 8.016, 6.926], [-2.538, 7.08, 6.939], [-2.714, 6.092, 8.208], [-3.639, 8.926, 8.232], [-2.512, 2.804, 8.27], [-6.453, 8.544, 8.351], [0.254, 3.047, 8.357], [-1.034, 1.637, 8.854], [-5.196, 10.005, 8.851], [-3.978, 4.624, 8.851], [-5.02, 6.864, 8.866], [-1.23, 4.967, 8.862], [-2.877, 6.201, 10.326], [-3.596, 8.719, 10.338], [-2.508, 3.117, 10.342], [0.335, 3.596, 10.374], [-6.531, 8.158, 10.397], [-4.244, 4.269, 10.882], [-4.786, 7.013, 10.903], [-5.302, 9.889, 10.927], [-1.278, 4.884, 10.918], [-0.829, 1.935, 10.934], [-6.303, 6.654, 11.873], [0.721, 2.356, 11.944], [0.22, 5.184, 11.877], [-2.78, 4.593, 11.853], [-3.266, 7.416, 11.91], [-5.04, 8.45, 12.468], [-0.518, 0.585, 12.468], [-1.043, 3.437, 12.47], [-1.511, 6.329, 12.449], [-4.547, 5.617, 12.436], [-6.305, 6.666, 13.971], [0.734, 2.381, 13.984], [0.232, 5.229, 13.966], [-2.787, 4.537, 13.953], [-3.28, 7.38, 13.964], [-5.053, 8.44, 14.533], [-0.524, 0.605, 14.547], [-1.026, 3.457, 14.529], [-1.521, 6.313, 14.515], [-4.545, 5.591, 14.522], [-6.567, 8.078, 15.509], [0.488, 3.818, 15.511], [-2.531, 3.108, 15.491], [-3.032, 5.949, 15.488], [-3.541, 8.794, 15.491], [-5.307, 9.854, 16.069], [-0.772, 2.048, 16.072], [-1.263, 4.896, 16.053], [-4.286, 4.171, 16.053], [-4.802, 7.005, 16.05], [-6.585, 8.063, 17.562], [0.501, 3.838, 17.576], [-2.533, 3.125, 17.584], [-3.025, 5.952, 17.556], [-3.54, 8.769, 17.564], [-5.319, 9.811, 18.155], [-0.766, 2.101, 18.172], [-1.252, 4.922, 18.112], [-4.287, 4.158, 18.154], [-4.816, 6.98, 18.087]]}, "structure_relaxed_in_r2scan": {"lattice_angstrom": [[2.518, 3.561, 0.0], [-7.553, 7.121, 0.0], [-4.279, 2.854, 30.018]], "species": ["B", "B", "B", "B", "B", "Ni", "Ni", "Ni", "Ni", "Ni", "Ni", "Ni", "Ni", "Ni", "Ni", "B", "B", "B", "B", "B", "C", "C", "C", "C", "C", "C", "C", "C", "C", "C", "C", "C", "C", "C", "C", "C", "C", "C", "C", "C", "C", "C", "C", "C", "C", "C", "C", "C", "C", "C", "C", "C", "C", "C", "C", "C", "C", "C", "C", "C", "C", "C", "C", "C", "C", "C", "C", "C", "C", "C", "C", "C", "C", "C", "C", "C", "C", "C", "C", "C", "C", "C", "C", "C", "C", "C", "C", "C", "C", "C", "C", "C", "C", "C", "C", "C", "C", "C", "C", "C", "C", "C", "C", "C", "C", "C", "C", "C", "C", "C", "C", "C", "C", "C", "C", "C", "C", "C", "C", "C", "C", "C", "C", "C", "C", "C", "C", "C", "C", "C", "C", "C", "C", "C", "C", "C", "C", "C", "C", "C", "B", "B", "B", "B", "B", "Ni", "Ni", "Ni", "Ni", "Ni", "Ni", "Ni", "Ni", "Ni", "Ni", "B", "B", "B", "B", "B", "B", "B", "B", "B", "B", "Ni", "Ni", "Ni", "Ni", "Ni", "Ni", "Ni", "Ni", "Ni", "Ni", "B", "B", "B", "B", "B", "B", "B", "B", "B", "B", "Ni", "Ni", "Ni", "Ni", "Ni", "Ni", "Ni", "Ni", "Ni", "Ni", "B", "B", "B", "B", "B"], "cartesian_positions_angstrom": [[-2.079, 3.683, -10.919], [-2.526, 6.645, -10.897], [1.012, 4.546, -10.913], [-6.037, 8.772, -10.906], [-5.492, 6.027, -10.878], [-0.228, 2.778, -10.361], [-0.902, 5.38, -10.353], [-3.765, 4.884, -10.308], [-4.828, 10.484, -10.316], [-4.155, 7.967, -10.316], [-6.252, 8.604, -8.84], [-2.492, 6.746, -8.871], [-5.253, 6.433, -8.823], [1.08, 4.636, -8.862], [-2.257, 3.418, -8.859], [-1.014, 4.858, -8.347], [-0.191, 3.22, -8.33], [-3.767, 4.548, -8.247], [-7.455, 7.131, -8.229], [-3.911, 7.879, -8.206], [-3.799, 8.875, -6.936], [-5.04, 9.782, -6.929], [-2.511, 6.234, -6.896], [-1.226, 5.422, -6.904], [-3.763, 5.345, -6.9], [-0.022, 2.621, -6.893], [-5.034, 6.155, -6.869], [-1.275, 1.79, -6.878], [1.247, 1.818, -6.872], [-2.487, 2.676, -6.869], [-6.295, 7.99, -5.689], [-5.041, 7.115, -5.685], [-2.51, 7.133, -5.674], [1.245, 4.421, -5.676], [-2.498, 3.597, -5.674], [-1.248, 4.47, -5.662], [-0.004, 0.002, -5.661], [-0.015, 3.565, -5.658], [-3.778, 7.989, -5.654], [-3.766, 4.45, -5.642], [-5.04, 9.79, -4.41], [1.262, 1.776, -4.41], [-1.251, 5.354, -4.407], [-1.256, 1.78, -4.408], [0.005, 2.665, -4.406], [-2.515, 6.233, -4.406], [-3.787, 8.896, -4.41], [-2.506, 2.672, -4.404], [-3.777, 5.348, -4.4], [-5.046, 6.221, -4.404], [-5.036, 7.121, -3.147], [-3.777, 8.011, -3.147], [-2.518, 3.561, -3.147], [-1.259, 4.451, -3.147], [-2.518, 7.121, -3.147], [-3.777, 4.451, -3.147], [-5.036, 10.682, -3.147], [-6.294, 8.011, -3.147], [0.0, 3.561, -3.147], [1.259, 4.451, -3.147], [-3.777, 8.902, -1.888], [-5.036, 6.231, -1.888], [-1.259, 5.341, -1.888], [-2.518, 2.67, -1.888], [-3.777, 5.341, -1.888], [-2.518, 6.231, -1.888], [1.259, 1.78, -1.888], [-5.036, 9.792, -1.888], [-1.259, 1.78, -1.888], [0.0, 2.67, -1.888], [-5.036, 7.121, -0.629], [-3.777, 8.011, -0.629], [-2.518, 3.561, -0.629], [-1.259, 4.451, -0.629], [-2.518, 7.121, -0.629], [-3.777, 4.451, -0.629], [-7.553, 7.121, -0.629], [-6.294, 8.011, -0.629], [0.0, 3.561, -0.629], [1.259, 4.451, -0.629], [-3.777, 8.902, 0.629], [-5.036, 6.231, 0.629], [-1.259, 5.341, 0.629], [-2.518, 2.67, 0.629], [-3.777, 5.341, 0.629], [-2.518, 6.231, 0.629], [1.259, 1.78, 0.629], [-5.036, 9.792, 0.629], [-1.259, 1.78, 0.629], [0.0, 2.67, 0.629], [-5.036, 7.121, 1.888], [-3.777, 8.011, 1.888], [-2.518, 3.561, 1.888], [-1.259, 4.451, 1.888], [-2.518, 7.121, 1.888], [-3.777, 4.451, 1.888], [-5.036, 10.682, 1.888], [-6.294, 8.011, 1.888], [0.0, 3.561, 1.888], [1.259, 4.451, 1.888], [-3.777, 8.902, 3.147], [-5.036, 6.231, 3.147], [-1.259, 5.341, 3.147], [-2.518, 2.67, 3.147], [-3.777, 5.341, 3.147], [-2.518, 6.231, 3.147], [-6.294, 8.902, 3.147], [-5.036, 9.792, 3.147], [-1.259, 1.78, 3.147], [0.0, 2.67, 3.147], [1.26, 4.451, 4.403], [-2.517, 3.559, 4.407], [-3.784, 8.009, 4.41], [-0.005, 0.002, 4.405], [-5.037, 7.118, 4.409], [-6.297, 8.005, 4.406], [-1.263, 4.456, 4.407], [-2.528, 7.118, 4.407], [-0.002, 3.57, 4.409], [-3.783, 4.437, 4.401], [-2.511, 2.656, 5.647], [-2.53, 6.211, 5.652], [-3.781, 8.903, 5.662], [1.247, 1.782, 5.658], [0.013, 2.686, 5.665], [-1.237, 1.814, 5.672], [-5.049, 9.763, 5.673], [-1.264, 5.352, 5.677], [-5.036, 6.21, 5.689], [-3.786, 5.328, 5.682], [1.289, 4.457, 6.869], [2.499, 3.569, 6.876], [-6.32, 7.962, 6.894], [-3.779, 4.375, 6.871], [-5.051, 7.16, 6.871], [-1.255, 4.45, 6.897], [-2.509, 3.563, 6.897], [0.033, 3.642, 6.904], [-3.783, 8.0, 6.929], [-2.542, 7.093, 6.937], [-2.654, 6.096, 8.205], [-3.68, 8.909, 8.231], [-2.51, 2.768, 8.246], [-6.488, 8.561, 8.331], [0.244, 3.078, 8.348], [-1.001, 1.638, 8.86], [-5.216, 9.977, 8.861], [-3.997, 4.653, 8.825], [-5.0, 6.826, 8.84], [-1.233, 4.966, 8.871], [-2.896, 6.186, 10.315], [-3.573, 8.704, 10.315], [-2.504, 3.106, 10.308], [0.353, 3.6, 10.354], [-6.528, 8.123, 10.362], [-4.235, 4.245, 10.876], [-4.779, 6.997, 10.908], [-5.285, 9.892, 10.914], [-1.268, 4.866, 10.897], [-0.821, 1.904, 10.919], [-6.29, 6.642, 11.852], [0.734, 2.338, 11.922], [0.223, 5.171, 11.858], [-2.771, 4.576, 11.823], [-3.256, 7.407, 11.9], [-5.031, 8.442, 12.459], [-0.508, 0.575, 12.482], [-1.03, 3.414, 12.453], [-1.507, 6.311, 12.44], [-4.533, 5.592, 12.449], [-6.289, 6.655, 13.963], [0.74, 2.364, 13.967], [0.233, 5.214, 13.948], [-2.769, 4.518, 13.935], [-3.273, 7.364, 13.952], [-5.044, 8.432, 14.53], [-0.517, 0.597, 14.546], [-1.014, 3.441, 14.524], [-1.508, 6.3, 14.512], [-4.53, 5.573, 14.522], [-6.558, 8.065, 15.506], [0.496, 3.806, 15.504], [-2.519, 3.092, 15.482], [-3.018, 5.933, 15.483], [-3.53, 8.786, 15.482], [-5.304, 9.847, 16.072], [-0.759, 2.032, 16.081], [-1.255, 4.879, 16.063], [-4.275, 4.155, 16.056], [-4.788, 6.994, 16.055], [-6.566, 8.048, 17.567], [0.508, 3.824, 17.577], [-2.514, 3.107, 17.566], [-3.017, 5.945, 17.56], [-3.53, 8.765, 17.539], [-5.314, 9.805, 18.163], [-0.755, 2.088, 18.195], [-1.239, 4.92, 18.114], [-4.274, 4.15, 18.165], [-4.804, 6.969, 18.1]]}}], "run_times": ["structure search with the learned potential PET-MAD, 5 runs (164 to 289 atoms): 1,217 to 2,077 s each on 16 vCPUs (AMD EPYC).", "r²SCAN relaxation in our DFT code, 2 runs (200 to 289 atoms): 406 to 543 s each on 16 vCPUs (AMD EPYC).", "r²SCAN single point in our DFT code (289 atoms): 1,404 s on 16 vCPUs (AMD EPYC).", "r²SCAN single point in our DFT code (200 atoms): 450 s on 16 vCPUs (Intel Xeon)."]}